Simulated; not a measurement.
{"step": "Al(CH2CHCH2)(CH3)2* → Al(CH2CHCH2)(CH3)* + CH3*", "face": "NiAl(110)", "about": "Part of a network of reactions for the thermal atomic layer deposition of NiAl on itself. The slab was cut from the crystal at rev-vdW-DF2's lattice (a = 2.881 Å), and is 6.2 Å thick, with its lowest 50% of atoms held and Al and Ni outermost. In rev-vdW-DF2 it had the lowest surface energy of 8 endings of 5 low-index faces that aren't polar, each in its smallest cell, at chemical potentials midway between those of the film's equilibria with its two neighbouring solids. In rev-vdW-DF2's tests of this slab with Cl, CO and an adatom, a finer k-mesh than the energies' moved an energy of adsorption by up to 0.02 eV (1.2%), a wider cell (where the site was the same) by 0.01 eV (1.1%), and more held layers by 0.04 eV (2.9%), where the percentages are of those energies' mean size.", "method": "Plane-wave PAW DFT in our DFT code. rev-vdW-DF2 made the structures and vibrations, from starts that learned potentials proposed, and r²SCAN+rVV10, optB88-vdW and RPBE are single points on those structures. optB88-vdW is close kin to rev-vdW-DF2, so their agreement shows little, and RPBE has no dispersion, so it binds large fragments too weakly. A star marks what is adsorbed. Each fragment is alone in its cell on a clean face, where a film that grows is crowded and rough. Energies are electronic, with no zero-point energy unless they say so. The slab is Al32Ni32, with its lowest 32 atoms held, in a cell of 0.94 nm² by 22.5 Å, with a dipole correction. Its k-mesh is 2×2 shifted for structures and 3×3 for energies, which are extrapolated from a Gaussian smearing of 0.2 eV. Each energy had a search for lower electronic states. rev-vdW-DF2's also tested for a magnet, and the other methods have spin only where it found one. Wavenumbers are with the slab held still, so by the reduced mass the stretch of a bond to one of its atoms is too low, by up to about half where that atom is much the lighter. Reactants and products are each at their lowest found, and apart, from runs that aren't among those timed here. Free molecules and solids were relaxed in rev-vdW-DF2 too, in cells and meshes of their own, and each method has one cutoff for them and the slab. Atoms count as bonded within 1.22 times the sum of their covalent radii plus 0.1 Å, and hollows of different stacking aren't told apart.", "search": "The learned potential PET-MAD began 18 scans and 40 guesses with the bonds half made, and refined the lowest, which it also tried at 24 other places. Another learned potential climbed from 32 copies of the lowest tops. DFT tried 4 of the lowest paths, and a lower one may exist. Moves between sites and conformers are taken to be faster than the step. One calculator jumped between all these structures, which is the likely cause of any warning on its trajectory's energy.", "known_errors": ["Against 15 barriers of small molecules on Ru, Rh, Ir and NiAl, derived from measurements (three are those of functionals that match molecular beams, one of them RPBE), the mean absolute error was 0.41 eV (46% of the mean size) in rev-vdW-DF2, 0.50 (55%) in r²SCAN+rVV10, 0.35 (39%) in optB88-vdW and 0.16 (18%) in RPBE. On average rev-vdW-DF2 put the 7 from the gas 0.56 eV (77%) too low, the 5 splittings on the surface 0.29 eV (31%) too low and the 3 recombinations 0.28 eV (22%) too high. In rev-vdW-DF2, 29 differences between them of over 0.2 eV (0.87 on average) were 58% off, and 86% had the right sign. So rev-vdW-DF2 missed our pass mark (0.2 eV and 25%, with differences under 50% off and 85% right in sign). RPBE met it. Trends between faces are barely tested. No measured case had a halogen, a precursor or a large ligand, or was on Mo or a silicide.", "In all 26 whole reactions that were checked against tabulated enthalpies (of metal halides, carbonyls and RuO₄), all four methods put the way from the gaseous precursor to the film too far uphill, by a mean 1.6 to 1.9 eV a molecule (47% to 57% of the mean size). Their spread doesn't show this error, and how it's shared among the steps is unknown.", "A random 162 steps were searched again on PET-MAD alone, about three times as hard and from another seed. In rev-vdW-DF2 its top was over 0.1 eV lower (about 14% of a typical barrier) in 24, and that much higher in 11. Only 10 of the lower ones were converged saddles that lead to the products, and those were at most 0.5 eV lower.", "As a test of the program alone, VASP made r²SCAN+rVV10 single points on the same structures for 1099 steps of smaller fragments without spin. Its barriers differed from our DFT code's by a mean 0.004 eV (0.6% of their mean size), and by at most 0.03."], "outcome": "The top is a saddle that was converged on DFT's forces, with a negative curvature along its mode. DFT relaxations from its two sides gave the structures before and after it. Those could stop at 0.05 eV/Å, so either may be a shelf and no true minimum.", "top_above_the_reactants_eV": {"rev-vdW-DF2": 0.42, "r²SCAN+rVV10": 0.4, "optB88-vdW": 0.5, "RPBE": 0.49, "range": "0.10 eV, 22% of their mean size (0.10 eV without RPBE)"}, "top_above_the_free_molecule_eV": {"rev-vdW-DF2": -0.93, "r²SCAN+rVV10": -1.22, "optB88-vdW": -0.8, "RPBE": 0.51, "range": "1.73 eV, 200% of their mean size (0.42 eV without RPBE)", "signs": "differ, but only by RPBE's"}, "reaction_energy_eV": {"rev-vdW-DF2": 0.11, "r²SCAN+rVV10": 0.07, "optB88-vdW": 0.13, "RPBE": 0.0, "range": "0.13 eV, of values near zero (0.06 eV without RPBE)", "signs": "too near zero to tell"}, "rates": {"about": "By transition-state theory, at kT/h over the highest in free energy of the top and the two sides, with no tunnelling, diffusion or count of equivalent paths. Where two fragments meet, a constant is per site, and is to be multiplied by both coverages. The adsorbate's atoms vibrate harmonically on a rigid slab, with imaginary modes and those under 50 cm⁻¹ raised to that, which understates the entropy of what is loosely bound.", "°C": [200, 300, 400], "forward": {"rev-vdW-DF2_zero_point_change_to_the_top_eV": -0.03, "rev-vdW-DF2_prefactor_over_the_top_at_300_°C_per_s": "2.7e+12", "log10_rate_constant_per_s": {"rev-vdW-DF2": [8.2, 9.0, 9.5], "r²SCAN+rVV10": [8.5, 9.2, 9.7], "optB88-vdW": [7.5, 8.3, 9.0], "RPBE": [7.6, 8.4, 9.0], "range": [1.0, 0.9, 0.7], "range_without_RPBE": [1.0, 0.9, 0.7]}}, "backward": {"rev-vdW-DF2_zero_point_change_to_the_top_eV": -0.01, "rev-vdW-DF2_prefactor_over_the_top_at_300_°C_per_s": "1.2e+12", "log10_rate_constant_per_s": {"rev-vdW-DF2": [8.9, 9.4, 9.8], "r²SCAN+rVV10": [8.7, 9.3, 9.7], "optB88-vdW": [8.2, 8.9, 9.4], "RPBE": [7.1, 7.9, 8.6], "range": [1.8, 1.5, 1.2], "range_without_RPBE": [0.7, 0.5, 0.4]}}, "from_the_gas": {"about": "Of an ideal gas that is trapped at every collision, and then either leaves or takes this step, on 15 sites a nm².", "collisions_per_site_and_s_at_10_Pa": [8200.0, 7400.0, 6800.0], "log10_chance_per_collision": {"rev-vdW-DF2": [0.0, 0.0, 0.0], "r²SCAN+rVV10": [0.0, 0.0, 0.0], "optB88-vdW": [0.0, -0.1, -0.3], "RPBE": [-11.7, -10.6, -9.9], "range": [11.7, 10.6, 9.9], "range_without_RPBE": [0.0, 0.1, 0.3]}}}, "in_rev-vdW-DF2": {"apart": {"Al(CH2CHCH2)(CH3)2*": "Al to 2 Al and 2 Ni; C to 1 Ni (×2); C to 1 Al", "Al(CH2CHCH2)(CH3)*": "Al to 2 Al and 2 Ni; C to 1 Al", "CH3*": "C to 1 Al and 2 Ni"}, "along_the_path": {"before": {"eV_against_the_top_on_the_structures_mesh": -0.44, "parting_Al1–C10_Å": 1.99, "bonded": "Al to 2 Al and 2 Ni; C to 1 Ni (×2); C to 1 Al"}, "top": {"eV_against_the_top_on_the_structures_mesh": 0.0, "parting_Al1–C10_Å": 2.89, "bonded": "Al to 2 Al and 2 Ni; C to 1 Ni (×2); C to 1 Al and 1 Ni"}, "after": {"eV_against_the_top_on_the_structures_mesh": -0.08, "parting_Al1–C10_Å": 3.56, "bonded": "Al to 2 Al and 2 Ni; C to 1 Ni (×2); C to 1 Al and 2 Ni"}}, "at_the_top": {"bonds_to_the_slab_Å": {"Al1–Ni(s)": [2.37, 2.64], "Al1–Al(s)": [2.72, 3.08], "C2–Ni(s)": [2.09], "C5–Ni(s)": [2.17], "C10–Ni(s)": [2.1], "C10–Al(s)": [2.47]}, "own_bonds_Å": {"C2–C5": 1.42, "Al1–C7": 2.09, "C5–C7": 1.5, "Al1–C14": 1.98}, "bader_charge_e": -0.14, "bader_charges_e": {"Al1": 1.93, "C2": -0.17, "C5": -0.13, "C7": -0.65, "C10": -0.43, "C14": -0.71}, "work_function_eV": {"clean": 4.89, "with_it": 4.11}, "d_band_centre_of_the_bonded_atoms_when_clean_eV": -1.53, "largest_move_of_a_slab_atom_Å": 0.29, "wavenumbers_cm-1": "70i 68 77 98 100 107 130 150 170 190 214 237 300 326 348 389 508 551 559 616 634 673 679 728 884 895 922 1003 1028 1161 1173 1195 1198 1325 1366 1371 1395 1397 1405 1430 2832 2854 2882 2908 2916 2934 2957 2987 2987 2999 3064", "structure_Å": "Al1 0.00 0.00 1.92; C2 2.95 -3.34 2.11; H3 2.92 -4.40 2.37; H4 3.85 -2.82 2.44; C5 1.73 -2.62 2.11; H6 0.83 -3.22 2.29; C7 1.61 -1.18 2.54; H8 2.59 -0.68 2.51; H9 1.30 -1.19 3.61; C10 1.85 2.21 1.88; H11 2.11 3.29 1.98; H12 2.73 1.65 2.26; H13 1.06 2.06 2.64; C14 -1.00 0.67 3.49; H15 -1.72 -0.11 3.81; H16 -0.34 0.88 4.35; H17 -1.58 1.57 3.27; Al(s) -1.71 1.68 -0.01; Al(s) 1.68 -0.69 -0.10; Ni(s) 0.88 1.70 0.09; Ni(s) -0.87 -0.66 -0.19; Ni(s) 2.44 -3.03 0.11; Al(s) 3.32 1.66 -0.02"}}, "notes": ["No barrier was sought between the gas and its adsorbed state."], "run_times": ["a search for a fragment's poses with the learned potential PET-MAD (81 atoms): 920 s on 16 vCPUs (AMD EPYC).", "a search for a step's saddles with the learned potential PET-MAD (81 atoms): 569 s on 16 vCPUs (AMD EPYC).", "rev-vdW-DF2 search for a saddle and its ends in our DFT code, with the learned potential PET-MAD choosing the steps, 2 runs (81 atoms): 281 to 584 s each on 16 vCPUs (AMD EPYC).", "rev-vdW-DF2 relaxation of a slab in our DFT code (64 atoms): 23 s on 16 vCPUs (AMD EPYC).", "rev-vdW-DF2 single point on a slab in our DFT code, with a search for lower electronic states, 3 runs (64 to 81 atoms): 11 to 157 s each on 16 vCPUs (AMD EPYC).", "r²SCAN+rVV10 single point on a slab in our DFT code, with a search for lower electronic states, 2 runs (64 to 81 atoms): 71 to 107 s each on 16 vCPUs (AMD EPYC).", "optB88-vdW single point on a slab in our DFT code, with a search for lower electronic states, 2 runs (64 to 81 atoms): 18 to 46 s each on 16 vCPUs (AMD EPYC).", "RPBE single point on a slab in our DFT code, with a search for lower electronic states, 2 runs (64 to 81 atoms): 17 to 33 s each on 16 vCPUs (AMD EPYC).", "searches for saddles and their ends with a learned potential, and not DFT (81 atoms): 31 s on one shared H100.", "rev-vdW-DF2 force constants of an adsorbate by finite differences in our DFT code, 3 runs (81 atoms): 445 to 471 s each on 16 vCPUs (AMD EPYC)."]}